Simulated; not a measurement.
{"formula": "ZrIrBi", "space_group": "F-43m", "property": "Raman spectrum", "method": {"name": "harmonic modes at Γ, from force constants, Born charges and Raman tensors by perturbation theory in r²SCAN, with Placzek's formula for a powder's areas at 532 nm and 300 K, off resonance", "program": "The DFT code, with our own scripts for the modes, their symmetries and their areas", "known_error": "In our tests on 40 insulators, half of 110 measured Raman lines were met within 1.4%, and nine in ten within 7%."}, "notes": ["Strongest means of largest area. Widths aren't calculated, and a narrow line may stand taller.", "Only a few kinds of bond are examined in naming a mode's motion, so it may also stretch others.", "The vibrations are calculated without spin–orbit coupling, which can shift them with such heavy atoms.", "Stability away from Γ wasn't calculated.", "The remaining notes are on the crystal's structure and ground state.", "Without spin–orbit coupling, the gap in r²SCAN of a compound of Pb, Bi or Po can be far wider than the real one, as it is in PbTe and Bi₂Te₃.", "With spin–orbit coupling a gap in r²SCAN is usually too narrow, so it needn't be nearer the real one than the gap without."], "caution": "Some of these results are doubtful; see the notes after them.", "structure": {"cell": {"a": 6.443}, "sites": [["Zr", "4a", 0, 0, 0], ["Ir", "4c", 0.25, 0.25, 0.25], ["Bi", "4b", 0.5, 0.5, 0.5]], "relaxed_in": "r²SCAN", "starting_structure": "a calculated one, made by putting other elements into a structure from the Materials Project or the Crystallography Open Database and relaxing it with the learned potential PET-OMat"}, "values": {"lines_allowed_by_symmetry": 2, "strongest_line_cm-1": null, "strongest_line_percent_of_area": null, "strongest_line_efficiency_1e-9_per_cm_per_sr": null, "total_efficiency_1e-9_per_cm_per_sr": null, "lines": [{"frequency_cm-1": 147, "symmetry": "T2", "area_percent_of_strongest": null, "kinetic_energy_and_motion": "Bi 55%, Ir 42%; stretches Ir–Bi"}, {"frequency_cm-1": 182, "symmetry": "T2", "area_percent_of_strongest": null, "kinetic_energy_and_motion": "Zr 78%, Ir 19%"}], "optical_modes_by_where_symmetry_allows_them": {"Raman and infrared": "2T2"}, "mean_electronic_permittivity": 18.31}, "ground_state": {"method": "r²SCAN", "program": "dft", "energy_above_hull_meV_per_atom": 0, "magnetic_order": "none"}, "notes_on_the_results": {"notes": ["In r²SCAN the least direct gap is only 0.55 eV, under our limit of 0.7 eV, below which a response of third order depends strongly on the gap, and may not be converged. So the lines' areas are unsettled, and nothing that rests on them counts as a value.", "By the unsettled areas, the line of largest area, at 147 cm⁻¹ and of symmetry T2, has an efficiency of 10006 × 10⁻⁹ per cm and steradian, and 60% of the area of all the transverse lines. Together, they have 16609 × 10⁻⁹ per cm and steradian.", "The line at 182 cm⁻¹ is 66% as strong as the strongest, so the calculation's error could make them change places.", "With a least direct gap of only 0.55 eV in r²SCAN, the Raman strengths are rough, and in our test a gap of 1.2 eV gave ZnO the wrong strongest line. They grow fast as a gap narrows, so any error in the gap shows in them, and a laser of 2.33 eV that is near the real gap, or above it, gives other strengths, by resonance.", "Polar modes are given at their transverse frequencies, with only the Raman area that is scattered within about 15 cm⁻¹ of those. Their longitudinal and oblique waves scatter at other frequencies, up to 201 cm⁻¹, and are left out of the lines, the total and the shares."]}, "run_times": {"this_property": ["r²SCAN DFPT Γ-point phonons, permittivity and Born charges with their ground state (3 atoms, 8×8×8 k-mesh, further k-points of its own for the field's response): 36 s on 4 vCPUs (AMD EPYC).", "r²SCAN DFPT Raman tensors and χ⁽²⁾ with their ground state (3 atoms, 5×5×5 k-mesh, 9×9×9 k-mesh for the density and further k-points of its own for the field's response): 40 s on 16 vCPUs (AMD EPYC).", "Together these used 13 vCPU-minutes."]}}